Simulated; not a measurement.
{"material": "Sn(100) on Al-ended Ti₂AlC(0001) (211 MAX structure)", "family": "metal films on ceramics with which they would react", "design": {"metal": "Sn(100)", "substrate": "Ti2AlC(0001):Al"}, "interface": "Sn(100) on Al-ended Ti₂AlC(0001) (211 MAX structure)", "metal_structure": "β-tin", "model": "A clean film on a clean face, at 0 K. It is strained to a common cell with at least six of its atoms to a layer, and never to a smaller one or a multiple of that, even where the two lattices match, so it usually meets the face at many different sites. The work of adhesion is the work to part them, or twice the metal's surface energy if that is less. The contact angle follows from it by the Young–Dupré equation.", "method": "r²SCAN+rVV10 with PAW at 450 eV, in the DFT code. The learned potential PET-MAD searched for the face's reconstruction and the film's placing, and DFT relaxed the lowest that it found, with the ceramic's lower half held and the film's outer layers rigid. There is no dipole correction. Each material's crystal and surface energy, and an insulator's band edges, were calculated once beforehand, and aren't among this design's timed runs.", "check_against_measurements": {"summary": "This method failed its check. On 45 pairs that would react, changes in the work of adhesion were 1.3 J/m² from those of liquid drops, mostly read at second hand, where 0.45 was allowed and predicting none gives 0.94. Under half of the large changes had the right sign. The drops' works were divided by 0.78, for temperature. A real drop lies on the products of its reaction, while this film lies on the unreacted crystal. The angle was not scored, and the height and any barrier are unchecked.", "properties": {}}, "warnings": ["This face's ending names its highest atoms, or an ionic crystal's highest cation, which needn't make up its whole outer plane."], "work_of_adhesion_J_per_m2": 1.19, "work_to_part_J_per_m2": 1.39, "work_to_part_before_sides_relax_J_per_m2": 1.55, "work_to_part_by_PET_MAD_J_per_m2": 1.28, "given_back_as_sides_relax_J_per_m2": {"film": 0.13, "ceramic": 0.03}, "contact_angle_degrees": 0, "metal_surface_energy_J_per_m2": 0.59, "ceramic_surface_energy_mean_of_both_faces_J_per_m2": 2.33, "first_layer_above_highest_ceramic_atom_angstrom": 2.53, "first_layer_to_nearest_ceramic_atom": {"Sn–Al": {"least_angstrom": 2.76, "mean_angstrom": 2.87, "film_atoms": 10, "film_atoms_near_the_least": 10, "near_means_within_angstrom": 0.35}, "Sn–Ti": {"least_angstrom": 4.56, "mean_angstrom": 4.93, "film_atoms": 10, "film_atoms_near_the_least": 4, "near_means_within_angstrom": 0.35}, "Sn–C": {"least_angstrom": 5.9, "mean_angstrom": 6.07, "film_atoms": 10, "film_atoms_near_the_least": 8, "near_means_within_angstrom": 0.35}}, "in_the_top_angstrom_of_a_cell_of_the_bare_face": "1 Al", "area_angstrom2": 96.6, "film_principal_strains": [0.0395, 0.0044], "angle_as_laid_between_film_shortest_in_plane_bond_and_face_shortest_repeat_degrees": 14.6, "k_mesh": [4, 2, 1], "crystals": ["Ti₂AlC is indexed in P63/mmc, with a = 3.049 Å, c = 13.687 Å, as DFT relaxed it. It started from the Materials Project's entry mp-12990, which PET-MAD relaxed first."], "structure_relaxed_by_PET_MAD": {"cell_angstrom": [[3.049, 5.282, 0.0], [-13.722, 7.923, 0.0], [0.0, 0.0, 33.637]], "elements": ["Al", "Al", "Al", "Al", "Al", "Al", "Al", "Al", "Al", "Al", "Al", "Al", "Ti", "Ti", "Ti", "Ti", "Ti", "Ti", "Ti", "Ti", "Ti", "Ti", "Ti", "Ti", "C", "C", "C", "C", "C", "C", "C", "C", "C", "C", "C", "C", "Ti", "Ti", "Ti", "Ti", "Ti", "Ti", "Ti", "Ti", "Ti", "Ti", "Ti", "Ti", "Al", "Al", "Al", "Al", "Al", "Al", "Al", "Al", "Al", "Al", "Al", "Al", "Ti", "Ti", "Ti", "Ti", "Ti", "Ti", "Ti", "Ti", "Ti", "Ti", "Ti", "Ti", "C", "C", "C", "C", "C", "C", "C", "C", "C", "C", "C", "C", "Ti", "Ti", "Ti", "Ti", "Ti", "Ti", "Ti", "Ti", "Ti", "Ti", "Ti", "Ti", "Sn", "Sn", "Sn", "Sn", "Sn", "Sn", "Sn", "Sn", "Sn", "Sn", "Sn", "Sn", "Sn", "Sn", "Sn", "Sn", "Sn", "Sn", "Sn", "Sn", "Sn", "Sn", "Sn", "Sn", "Sn", "Sn", "Sn", "Sn", "Sn", "Sn", "Sn", "Sn", "Sn", "Sn", "Sn", "Sn", "Sn", "Sn", "Sn", "Sn"], "positions_angstrom": [[-12.186, 8.798, 16.857], [-10.674, 11.439, 16.838], [-10.678, 6.203, 16.894], [-7.58, 6.122, 16.821], [-9.172, 8.802, 16.886], [-6.03, 8.752, 16.833], [-6.139, 3.538, 16.875], [-3.001, 3.485, 16.842], [-4.617, 6.175, 16.879], [-1.509, 6.146, 16.844], [-1.598, 0.88, 16.838], [-0.05, 3.567, 16.838], [-10.67, 9.676, 14.654], [-9.146, 12.318, 14.654], [-9.154, 7.042, 14.638], [-6.107, 7.039, 14.639], [-7.626, 9.682, 14.637], [-4.581, 9.682, 14.639], [-4.581, 4.401, 14.652], [-1.526, 4.398, 14.642], [-3.061, 7.044, 14.655], [-0.003, 7.035, 14.642], [0.0, 1.755, 14.632], [1.525, 4.395, 14.633], [-9.149, 10.559, 13.48], [-10.675, 7.918, 13.477], [-7.629, 7.921, 13.475], [-4.577, 7.918, 13.472], [-9.154, 5.28, 13.475], [-6.101, 5.277, 13.473], [-3.056, 5.28, 13.487], [-0.001, 5.276, 13.47], [-4.58, 2.638, 13.487], [-1.526, 2.635, 13.474], [1.524, 2.634, 13.479], [0.001, -0.005, 13.48], [-12.198, 8.797, 12.33], [-10.673, 11.438, 12.331], [-10.678, 6.159, 12.327], [-7.628, 6.159, 12.326], [-9.153, 8.801, 12.327], [-6.103, 8.8, 12.325], [-6.101, 3.516, 12.33], [-3.055, 3.518, 12.332], [-4.576, 6.158, 12.33], [-1.531, 6.16, 12.332], [-1.526, 0.876, 12.325], [-0.002, 3.516, 12.325], [-10.673, 9.683, 10.059], [-12.198, 7.042, 10.059], [-9.148, 7.042, 10.059], [-6.099, 7.042, 10.059], [-7.624, 9.683, 10.059], [-7.624, 4.401, 10.059], [-4.574, 4.401, 10.059], [-1.525, 4.401, 10.059], [-3.049, 7.042, 10.059], [-3.049, 1.761, 10.059], [0.0, 1.761, 10.059], [1.525, 4.401, 10.059], [-12.198, 8.802, 7.792], [-10.674, 11.443, 7.792], [-7.624, 11.443, 7.792], [-7.624, 6.161, 7.792], [-9.149, 8.802, 7.792], [-6.1, 8.802, 7.792], [-3.05, 8.802, 7.792], [-3.05, 3.52, 7.792], [-4.575, 6.161, 7.792], [-1.525, 6.161, 7.792], [1.524, 6.161, 7.792], [-0.001, 3.52, 7.792], [-9.149, 10.563, 6.618], [-10.674, 7.922, 6.618], [-7.624, 7.922, 6.618], [-4.575, 7.922, 6.618], [-6.099, 10.563, 6.618], [-6.099, 5.281, 6.618], [-3.05, 5.281, 6.618], [-0.001, 5.281, 6.618], [-1.525, 7.922, 6.618], [-1.525, 2.641, 6.618], [1.524, 2.641, 6.618], [3.049, 5.281, 6.618], [-10.674, 9.683, 5.5], [-9.149, 12.324, 5.5], [-9.149, 7.042, 5.5], [-6.099, 7.042, 5.5], [-7.624, 9.683, 5.5], [-4.575, 9.683, 5.5], [-4.575, 4.401, 5.5], [-1.525, 4.401, 5.5], [-3.05, 7.042, 5.5], [-0.0, 7.042, 5.5], [-0.0, 1.761, 5.5], [1.524, 4.401, 5.5], [-0.192, 8.824, 19.595], [-2.893, 10.409, 19.337], [-5.706, 12.04, 19.31], [-8.469, 13.519, 19.533], [-11.126, 15.17, 19.3], [-1.948, 6.314, 19.58], [-4.709, 7.936, 19.348], [-7.506, 9.558, 19.238], [-10.259, 11.035, 19.561], [-12.919, 12.684, 19.335], [-0.346, 5.382, 22.3], [-3.135, 6.998, 22.349], [-5.855, 8.546, 22.333], [-8.562, 10.121, 22.325], [-11.366, 11.736, 22.354], [0.984, 8.136, 22.328], [-1.811, 9.754, 22.328], [-4.551, 11.315, 22.312], [-7.262, 12.892, 22.377], [-10.038, 14.491, 22.338], [0.015, 8.682, 25.203], [-2.729, 10.266, 25.203], [-5.474, 11.851, 25.203], [-8.218, 13.435, 25.203], [-10.962, 15.02, 25.203], [-2.196, 6.437, 25.203], [-4.94, 8.021, 25.203], [-7.684, 9.606, 25.203], [-10.429, 11.19, 25.203], [-13.173, 12.775, 25.203], [-0.137, 5.248, 28.137], [-2.882, 6.833, 28.137], [-5.626, 8.418, 28.137], [-8.37, 10.002, 28.137], [-11.115, 11.586, 28.137], [0.702, 8.286, 28.137], [-2.043, 9.87, 28.137], [-4.788, 11.455, 28.137], [-7.532, 13.039, 28.137], [-10.276, 14.624, 28.137]]}, "structure_relaxed_by_DFT": {"cell_angstrom": [[3.049, 5.282, 0.0], [-13.722, 7.923, 0.0], [0.0, 0.0, 33.637]], "elements": ["Al", "Al", "Al", "Al", "Al", "Al", "Al", "Al", "Al", "Al", "Al", "Al", "Ti", "Ti", "Ti", "Ti", "Ti", "Ti", "Ti", "Ti", "Ti", "Ti", "Ti", "Ti", "C", "C", "C", "C", "C", "C", "C", "C", "C", "C", "C", "C", "Ti", "Ti", "Ti", "Ti", "Ti", "Ti", "Ti", "Ti", "Ti", "Ti", "Ti", "Ti", "Al", "Al", "Al", "Al", "Al", "Al", "Al", "Al", "Al", "Al", "Al", "Al", "Ti", "Ti", "Ti", "Ti", "Ti", "Ti", "Ti", "Ti", "Ti", "Ti", "Ti", "Ti", "C", "C", "C", "C", "C", "C", "C", "C", "C", "C", "C", "C", "Ti", "Ti", "Ti", "Ti", "Ti", "Ti", "Ti", "Ti", "Ti", "Ti", "Ti", "Ti", "Sn", "Sn", "Sn", "Sn", "Sn", "Sn", "Sn", "Sn", "Sn", "Sn", "Sn", "Sn", "Sn", "Sn", "Sn", "Sn", "Sn", "Sn", "Sn", "Sn", "Sn", "Sn", "Sn", "Sn", "Sn", "Sn", "Sn", "Sn", "Sn", "Sn", "Sn", "Sn", "Sn", "Sn", "Sn", "Sn", "Sn", "Sn", "Sn", "Sn"], "positions_angstrom": [[-12.165, 8.766, 16.875], [-10.676, 11.421, 16.844], [-10.704, 6.226, 16.899], [-7.569, 6.111, 16.817], [-9.228, 8.791, 16.894], [-6.004, 8.732, 16.837], [-6.173, 3.564, 16.884], [-2.981, 3.467, 16.846], [-4.654, 6.191, 16.887], [-1.505, 6.132, 16.861], [-1.631, 0.842, 16.838], [-0.036, 3.607, 16.837], [-10.677, 9.674, 14.653], [-9.154, 12.313, 14.653], [-9.155, 7.037, 14.635], [-6.112, 7.037, 14.63], [-7.625, 9.676, 14.64], [-4.585, 9.682, 14.629], [-4.576, 4.395, 14.656], [-1.524, 4.394, 14.645], [-3.057, 7.039, 14.664], [-0.002, 7.028, 14.646], [-0.001, 1.751, 14.642], [1.526, 4.39, 14.633], [-9.152, 10.556, 13.49], [-10.679, 7.916, 13.485], [-7.632, 7.92, 13.48], [-4.577, 7.916, 13.482], [-9.158, 5.278, 13.48], [-6.101, 5.275, 13.481], [-3.055, 5.278, 13.499], [-0.004, 5.274, 13.475], [-4.58, 2.636, 13.499], [-1.527, 2.632, 13.485], [1.522, 2.63, 13.485], [-0.001, -0.007, 13.485], [-12.2, 8.795, 12.342], [-10.674, 11.436, 12.341], [-10.68, 6.156, 12.341], [-7.63, 6.158, 12.336], [-9.154, 8.8, 12.341], [-6.103, 8.798, 12.336], [-6.1, 3.514, 12.346], [-3.055, 3.516, 12.347], [-4.574, 6.156, 12.346], [-1.533, 6.159, 12.346], [-1.526, 0.875, 12.339], [-0.004, 3.513, 12.339], [-10.673, 9.683, 10.059], [-12.198, 7.042, 10.059], [-9.148, 7.042, 10.059], [-6.099, 7.042, 10.059], [-7.624, 9.683, 10.059], [-7.624, 4.401, 10.059], [-4.574, 4.401, 10.059], [-1.525, 4.401, 10.059], [-3.049, 7.042, 10.059], [-3.049, 1.761, 10.059], [0.0, 1.761, 10.059], [1.525, 4.401, 10.059], [-12.198, 8.802, 7.792], [-10.674, 11.443, 7.792], [-7.624, 11.443, 7.792], [-7.624, 6.161, 7.792], [-9.149, 8.802, 7.792], [-6.1, 8.802, 7.792], [-3.05, 8.802, 7.792], [-3.05, 3.52, 7.792], [-4.575, 6.161, 7.792], [-1.525, 6.161, 7.792], [1.524, 6.161, 7.792], [-0.001, 3.52, 7.792], [-9.149, 10.563, 6.618], [-10.674, 7.922, 6.618], [-7.624, 7.922, 6.618], [-4.575, 7.922, 6.618], [-6.099, 10.563, 6.618], [-6.099, 5.281, 6.618], [-3.05, 5.281, 6.618], [-0.001, 5.281, 6.618], [-1.525, 7.922, 6.618], [-1.525, 2.641, 6.618], [1.524, 2.641, 6.618], [3.049, 5.281, 6.618], [-10.674, 9.683, 5.5], [-9.149, 12.324, 5.5], [-9.149, 7.042, 5.5], [-6.099, 7.042, 5.5], [-7.624, 9.683, 5.5], [-4.575, 9.683, 5.5], [-4.575, 4.401, 5.5], [-1.525, 4.401, 5.5], [-3.05, 7.042, 5.5], [-0.0, 7.042, 5.5], [-0.0, 1.761, 5.5], [1.524, 4.401, 5.5], [-0.135, 8.799, 19.601], [-2.791, 10.366, 19.39], [-5.646, 12.024, 19.314], [-8.348, 13.576, 19.572], [-11.065, 15.154, 19.261], [-1.999, 6.351, 19.606], [-4.755, 7.978, 19.382], [-7.583, 9.622, 19.196], [-10.285, 11.176, 19.6], [-12.973, 12.73, 19.373], [-0.358, 5.397, 22.26], [-3.147, 7.017, 22.323], [-5.865, 8.567, 22.263], [-8.568, 10.15, 22.285], [-11.358, 11.755, 22.318], [0.991, 8.141, 22.293], [-1.781, 9.749, 22.292], [-4.542, 11.324, 22.245], [-7.22, 12.893, 22.357], [-10.0, 14.49, 22.292], [0.014, 8.688, 25.142], [-2.73, 10.273, 25.142], [-5.475, 11.857, 25.142], [-8.219, 13.442, 25.142], [-10.964, 15.026, 25.142], [-2.197, 6.444, 25.142], [-4.941, 8.028, 25.142], [-7.686, 9.612, 25.142], [-10.43, 11.197, 25.142], [-13.175, 12.782, 25.142], [-0.138, 5.255, 28.076], [-2.883, 6.84, 28.076], [-5.627, 8.424, 28.076], [-8.372, 10.009, 28.076], [-11.116, 11.593, 28.076], [0.7, 8.292, 28.076], [-2.044, 9.877, 28.076], [-4.789, 11.461, 28.076], [-7.533, 13.046, 28.076], [-10.278, 14.63, 28.076]]}, "work_of_adhesion_is_capped": "The calculated work to part is larger than the metal's own work of cohesion, so the work of adhesion is the latter. The work to part is the interface's, and a margin of under about 0.1 J/m² doesn't settle which would break first.", "notes_on_the_results": {"warnings": ["By PET-MAD's energies of known phases, these two would react, by 0.06 eV an atom. This is their contact before any new phase has grown."]}, "run_times": ["search of a film's placings with PET-MAD (136 atoms): 58 s on 16 vCPUs (AMD EPYC).", "r²SCAN+rVV10 relaxation of a slab, 5 runs (40 to 136 atoms): 81 to 317 s each on 16 vCPUs (AMD EPYC, Intel Xeon)."]}